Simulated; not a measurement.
{"formula": "Ti5Ru4Pd", "space_group": "P4/mmm", "property": "orbital make-up of the electronic states", "method": {"name": "r²SCAN, with Löwdin's projections of the states", "program": "our DFT code", "known_error": "In our tests on 61 crystals, our DFT code and VASP agreed within 0.05 eV on a centre and 1 point on a share nine times in ten, but another choice of orbitals often changes a share by 10 to 60% of itself, and typically moves a centre by 0.1 eV, or by 0.3 for an early metal's d and 0.7 for a metal's p."}, "notes": ["Our DFT code projects the states on free atoms' orbitals, made orthogonal by Löwdin's method, and our own script averages over energy, so counts and shares are approximate.", "A shell's centre is the mean energy of the middle 80% of its filled states, over all its element's atoms, and its marks are the means around their 10% and 90% points. Its count includes its share of the bonds, so a formally empty shell has one too.", "Energies are from the Fermi level, and states are counted down to −12 eV, or −17 for Ti 3d. A shell may have gaps between its marks, so its centre is a mean and needn't be a level. Weight in a distant band can pull a mark far out, and the centre too.", "Densities of states are of both spins, and are converged to about 5%, except beside narrow peaks and in dips. Those at the Fermi level are averaged over about 0.1 eV, so beside a steep edge they take in its tail.", "The rest of the states lies in shells that aren't named, such as most elements' outer s, or in no orbital, as between the atoms. Most metals' empty p shells aren't projected on, so their neighbours' counts and shares take in part of that weight."], "values": {"filled_shells": {"Ti 3d": {"electrons_per_atom": 2.8, "centre_eV": -2.78, "lower_mark_eV": -4.8, "upper_mark_eV": -0.6}, "Ru 4d": {"electrons_per_atom": 7.4, "centre_eV": -3.19, "lower_mark_eV": -4.7, "upper_mark_eV": -1.7}, "Pd 4d": {"electrons_per_atom": 9.2, "centre_eV": -4.25, "lower_mark_eV": -5.3, "upper_mark_eV": -2.5}}, "states_at_the_fermi_level_per_eV_per_atom": 0.72, "mean_states_per_eV_per_atom_in_ranges_from_the_fermi_level": {"−1.5 to 0 eV": 0.44, "−0.3 to 0 eV": 0.51, "0 to 0.3 eV": 0.7, "0 to 1.5 eV": 1.5}, "shares_at_the_fermi_level_percent": {"Ti 3d": 63, "Ru 4d": 14, "Pd 4d": 9, "the rest": 13}, "states_at_the_fermi_level_per_eV_per_atom_of_its_element": {"Ti 3d": 0.91, "Ru 4d": 0.25, "Pd 4d": 0.67}}, "structure": {"cell": {"a": 3.082, "c": 15.413}, "sites": [["Ti", "1a", 0, 0, 0], ["Ti", "2g", 0, 0, 0.1976], ["Ti", "2g", 0, 0, 0.3938], ["Ru", "2h", 0.5, 0.5, 0.0992], ["Ru", "2h", 0.5, 0.5, 0.2983], ["Pd", "1d", 0.5, 0.5, 0.5]], "relaxed_in": "r²SCAN", "starting_structure": "a calculated one from the Alexandria database"}, "ground_state": {"method": "r²SCAN", "program": "our DFT code", "energy_above_hull_meV_per_atom": 30, "magnetic_order": "none"}, "notes_on_the_results": {"notes": ["Within 1.5 eV of the Fermi level the density of states, per eV and atom and averaged over about 0.1 eV, is highest (2.56) at +1.00 eV. Within 1.5 eV of the Fermi level it is lowest (0.25) at −0.65 eV."]}, "run_times": {"this_property": ["Our DFT code, r²SCAN single point with density of states (10 atoms, 432 k-points, 2,205-point k-mesh for the density of states): 18 s on 16 vCPUs (AMD EPYC)."]}}